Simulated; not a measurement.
{"formula": "KAlVF6", "space_group": "Imma", "property": "orbital make-up of the electronic states", "method": {"name": "r²SCAN+U (U = 1 eV on V), with Löwdin's projections of the states", "program": "our DFT code", "known_error": "In our tests on eleven compounds of Cr to Ni, VASP's U, which acts on other orbitals than our DFT code's, gave the d states 1 to 9 points more of the valence edge, in one made the lowest empty state another band's, and moved the d states' centre up by up to 0.4 eV and the anion's p down by up to 0.6 in the five where those were compared, while another choice of orbitals often changes a share by 10 to 60% of itself."}, "notes": ["Our DFT code projects the states on free atoms' orbitals, made orthogonal by Löwdin's method, and our own script averages over energy, so counts and shares are approximate.", "A shell's centre is the mean energy of the middle 80% of its filled states, over all its element's atoms, and its marks are the means around their 10% and 90% points. Its count includes its share of the bonds, so a formally empty shell has one too.", "What a shell has below the lowest energy that is counted, as in the 2s bands of N, O and F, is left out, so its count can be short.", "Energies are from the valence-band top, and states are counted down to −12 eV, or −17 for K 3p. A shell may have gaps between its marks, so its centre is a mean and needn't be a level. Weight in a distant band can pull a mark far out, and the centre too.", "The U lowers the filled states of the shell that it acts on and raises the empty ones, so these figures depend on its size.", "The shares of the highest filled and the lowest empty state are means over any states that are degenerate with them. Those within 0.3 eV can differ, since a flatter band nearby can outweigh that state.", "The remaining notes are on the crystal's structure and ground state.", "In our tests on five chlorides and bromides, the gap in r²SCAN with a U was up to 1.5 eV too narrow. We have tested no fluoride, whose gap may be several eV too narrow.", "r²SCAN+U can choose the wrong magnetic order, or give one to a crystal that really has none."], "caution": "Some of these results are doubtful; see the notes after them.", "structure": {"cell": {"a": 7.093, "b": 7.11, "c": 9.947}, "sites": [["K", "4e", 0, 0.25, 0.6211], ["Al", "4c", 0.25, 0.25, 0.25], ["V", "4a", 0, 0, 0], ["F", "4e", 0, 0.25, 0.2793], ["F", "4e", 0, 0.25, 0.8949], ["F", "16j", 0.2277, 0.0714, 0.1239]], "relaxed_in": "r²SCAN+U (U = 1 eV on V)", "starting_structure": "a calculated one from the Alexandria database"}, "values": {"filled_shells": {"K 3p": {"electrons_per_atom": 6.0, "centre_eV": -14.84, "lower_mark_eV": -14.9, "upper_mark_eV": -14.8}, "Al 3p": {"electrons_per_atom": 0.5, "centre_eV": -8.32, "lower_mark_eV": -10.0, "upper_mark_eV": -6.6}, "V 3d": {"electrons_per_atom": 3.4, "centre_eV": -0.74, "lower_mark_eV": -6.6, "upper_mark_eV": 0.0}, "F 2p": {"electrons_per_atom": 5.7, "centre_eV": -6.66, "lower_mark_eV": -8.7, "upper_mark_eV": -5.4}}, "shares_within_0.3_eV_of_the_valence_band_top_percent": {"V 3d": 92, "F 2p": 7, "the rest": 1}, "shares_within_0.3_eV_of_the_conduction_band_bottom_percent": {"V 3d": 3, "F 2p": 1, "Al 3p": 1, "the rest": 95}, "shares_of_the_highest_filled_state_percent": {"V 3d": 91, "F 2p": 8}, "shares_of_the_lowest_empty_state_percent": {"V 3d": 2, "the rest": 97}}, "ground_state": {"method": "r²SCAN+U", "program": "our DFT code", "energy_above_hull_meV_per_atom": 7, "magnetic_order": "antiferromagnetic"}, "notes_on_the_results": {"notes": ["The highest energy at which K 3p holds most of the states is −14.78 eV, and the next band begins 3.95 eV above that.", "The rest of the states lies in shells that aren't named, such as most elements' outer s, or in no orbital, as between the atoms. At the conduction-band bottom it is so large that the named shells are a poor description. Most metals' empty p shells aren't projected on, so their neighbours' counts and shares take in part of that weight."]}, "run_times": {"this_property": ["Our DFT code, r²SCAN+U single point with density of states (18 atoms, 5×5×5 k-mesh, 11×11×11 k-mesh for the density of states, spin-polarised): 2.4 min on 16 vCPUs (Intel Xeon)."]}}